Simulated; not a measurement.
{"formula": "K2SrHgF8", "space_group": "P2/m", "property": "relaxed structure and formation energy", "method": {"name": "r²SCAN", "program": "dft", "known_error": "On oxides and halides in our tests, it missed measured formation enthalpies by 0.07 eV per atom and volumes by 1% on average. Its competing phases and elements may have used any of our builds. Put on one zero, their energies agreed within 0.13 meV per atom in nine of ten, but about one magnetic run in fifty ended in another state."}, "notes": ["A learned potential took the relaxation's first steps, and DFT finished it. No distortion of lower symmetry was looked for, except any that an order of spins or orbitals brings, so the crystal may be unstable against one.", "The values with spin–orbit coupling rest on a further run, with no atom moved and the spins started along c. All the others leave it out.", "The hull is built from a list of measured and predicted phases of these elements, in the same method. Most of those were relaxed by a learned potential and then loosely by DFT, which in a few left the potential's cell as it was.", "A label such as F1 counts that element's sites, in the structure's order.", "The formation energy is relative to bcc K, fcc Sr (ferromagnetic in r²SCAN, unlike the real metal; the moments lower that metal by about 8 meV per Sr atom), solid Hg and F₂ molecules.", "Our list of phases has no other structure of this formula, so none was compared.", "r²SCAN can choose the wrong magnetic order, or give one to a crystal that really has none."], "caution": "Some of these results are doubtful; see the notes after them.", "structure": {"cell": {"a": 4.114, "b": 7.902, "c": 6.133, "beta": 95.8}, "sites": [["K", "2i", 0, 0.2518, 0], ["Sr", "1g", 0.5, 0, 0.5], ["Hg", "1h", 0.5, 0.5, 0.5], ["F", "2m", 0.023, 0, 0.7309], ["F", "2n", 0.0678, 0.5, 0.2945], ["F", "4o", 0.4438, 0.2853, 0.7062]], "relaxed_in": "r²SCAN", "before_relaxation": {"source": "a calculated one from the Alexandria database", "space_group": "P2/m", "cell": {"a": 4.222, "b": 8.032, "c": 6.209, "beta": 95.73}, "sites": [["K", "2i", 0, 0.2546, 0], ["Sr", "1g", 0.5, 0, 0.5], ["Hg", "1h", 0.5, 0.5, 0.5], ["F", "2m", 0.0202, 0, 0.7281], ["F", "2n", 0.0712, 0.5, 0.2916], ["F", "4o", 0.4455, 0.2789, 0.7086]]}}, "values": {"formation_energy_eV_per_atom": -2.49, "energy_above_hull_meV_per_atom": 71, "cohesive_energy_eV_per_atom": 3.41, "band_gap_eV": 0.44, "gap_is_direct": false, "least_direct_gap_eV": 0.54, "density_g_per_cm3": 4.34, "volume_Å3_per_atom": 16.53, "magnetic_order": "ferromagnetic", "kind_of_order_is_decided_in_this_method": false, "net_moment_μB_per_formula_unit": 2.0, "formation_energy_with_spin_orbit_eV_per_atom": -2.498, "band_gap_with_spin_orbit_eV": 0.44, "dimensions_of_bonding": 3, "is_polar": false, "nearest_neighbours_Å": {"Hg–F": 2.07, "Sr–F": 2.45, "K–F": 2.59}, "neighbours": {"K": "8 F at 2.59 to 2.78 Å [distorted KF₈ cube]", "Sr": "8 F (2 at 2.45, 2 at 2.53 and 4 at 2.61 Å) [distorted SrF₈ cube]", "Hg": "8 F (2 at 2.07, 4 at 2.14 and 2 at 2.76 Å)", "F1": "2 Sr at 2.45 and 2.53 Å and 2 K at 2.59 Å", "F2": "2 Hg at 2.07 and 2.76 Å and 2 K at 2.66 Å", "F3": "1 Hg at 2.14 Å, 1 Sr at 2.61 Å and 2 K at 2.70 and 2.78 Å"}, "shortest_distances_of_other_pairs_Å": {"K–K": 3.92, "Sr–Hg": 3.95}, "lowest_mixture_of_other_formulas": [{"formula": "K2HgF6", "space_group": "P-3m1", "share_of_atoms": 0.75, "formation_energy_eV_per_atom": -2.0, "structure_is_by_analogy": true}, {"formula": "SrF2", "space_group": "Fm-3m", "share_of_atoms": 0.25, "formation_energy_eV_per_atom": -4.24, "structure_is_from": "the Materials Project"}], "energy_above_that_mixture_meV_per_atom": 71}, "notes_on_the_results": {"notes": ["Through its 8 F, Sr shares edges with 2 Sr and 2 Hg. Through its 8 F, Hg shares edges with 2 Sr and 2 Hg. That count leaves out K.", "The magnetic order is undecided, since the lowest states are too close to rank with confidence.", "The band gap is indirect, from Γ to the zone-boundary point k = (0, 0.5, 0.5). Both edges of the gap belong to the minority spin. The least direct gap within one spin lies at a point near k = (0.16, 0.5, −0.03). Here k is in the reciprocal axes of the conventional cell.", "In r²SCAN, a gap as narrow as this crystal's is often half the real one, or less."]}, "run_times": {"relaxation_and_ground_state": ["The learned potential PET-MAD, first guess at the structure, which DFT may not use (12 atoms): 19 s on 4 vCPUs (AMD EPYC).", "r²SCAN single point, 8 runs (12 atoms): from 11 s (48 k-points, spin-polarised) to 20 s (72 k-points, spin-polarised, light settings) on 4 vCPUs (Intel Xeon), summing to 2.1 min.", "r²SCAN single point, 11 runs (spin-polarised): from 6 s (24 atoms, 36 k-points, light settings) to 20 s (24 atoms, 96 k-points) on 16 vCPUs (Intel Xeon), summing to 2.3 min.", "r²SCAN relaxation (12 atoms, 96 k-points, spin-polarised, 5 steps): 15 s on 16 vCPUs (Intel Xeon).", "r²SCAN single point with band energies, 2 runs (12 atoms, 192 k-points, spin-polarised): 17 s (bands at 40 k-points) and 35 s (bands at 210 k-points) on 16 vCPUs (Intel Xeon).", "r²SCAN single point with band energies (12 atoms, 60 k-points, bands at 19 k-points, spin-polarised): 23 s on 4 vCPUs (Intel Xeon).", "r²SCAN+SOC single point with band energies (12 atoms, 60 k-points, bands at 19 k-points): 24 s on 16 vCPUs (Intel Xeon).", "Together these used 73 vCPU-minutes."]}}